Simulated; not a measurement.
{"formula": "NbNi2Pt8", "space_group": "C2/m", "property": "magnetocrystalline anisotropy and orbital moments", "method": {"name": "r²SCAN with spin–orbit coupling, in the projected form, by second variation, summed by tetrahedra", "program": "dft", "known_error": "On 20 ferromagnetic metals in our tests, given their measured structures and orders, it had the measured easy direction for 16 and the anisotropy constant within a factor of two for 10, but another order can reverse its sign. r²SCAN has no unique form for spins that can tilt. On 60 random magnets with small cells, in the DFT code but with smearing, older PAW data and coarser k-meshes, the spin–orbit part in its multicollinear form, which we trust less, differed from the projected form's by a median of 21%, and had the other sign for 6. In the projected form, second variation came within 10% of self-consistent runs for 56 of the 58 of those that had both."}, "notes": ["The anisotropy field is 2K/M, the magnetic hardness is √(K/μ₀M²), and the bound on the energy product is for a coercivity as large as that field.", "With so heavy an element, second variation can be a third off a self-consistent result.", "The anisotropy is for 0 K, and includes the dipolar energy. We haven't tested the orbital moments against measurements.", "An element's sites are numbered as they come in the structure.", "The remaining notes are on the crystal's structure and ground state.", "r²SCAN can give a metal moments that are too large, or that the real one lacks, and can choose the wrong order."], "caution": "The crystal's structure or ground state is in some doubt; see the notes after the results.", "structure": {"cell": {"a": 13.951, "b": 3.921, "c": 6.189, "beta": 106.46}, "sites": [["Nb", "2a", 0, 0, 0], ["Ni", "4i", 0.2772, 0, 0.3661], ["Pt", "4i", 0.0997, 0, 0.4511], ["Pt", "4i", 0.1828, 0, 0.9192], ["Pt", "4i", 0.3621, 0, 0.812], ["Pt", "4i", 0.4526, 0, 0.2747]], "relaxed_in": "r²SCAN", "starting_structure": "a calculated one from the Alexandria database"}, "values": {"anisotropy_constant_MJ_per_m3": 0.76, "anisotropy_energy_meV_per_magnetic_atom": 0.39, "easy_axis": "[403]", "hard_axis": "[−0.02 0 1]", "direction_is_clear_of_the_k_point_error": true, "anisotropy_field_T": 9.2, "magnetic_hardness_parameter": 4.71, "bound_on_the_energy_product_kJ_per_m3": 9, "spin_magnetisation_T": 0.21, "orbital_moments_μB": {"spins along [403]": {"Nb": 0.001, "Ni": 0.037, "Pt1": 0.043, "Pt2": 0.034, "Pt3": 0.03, "Pt4": 0.01}, "spins along b": {"Nb": -0.018, "Ni": 0.034, "Pt1": 0.042, "Pt2": 0.026, "Pt3": 0.032, "Pt4": 0.02}}}, "ground_state": {"method": "r²SCAN", "program": "dft", "energy_above_hull_meV_per_atom": 47, "magnetic_order": "ferromagnetic", "kind_of_order_is_decided_in_this_method": false}, "notes_on_the_results": {"notes": ["Spin–orbit coupling is added to the collinear state by second variation. In r²SCAN the spin moments within atomic spheres are Nb −0.07, Ni 1.00, Pt1 0.19, Pt2 0.13, Pt3 0.15, Pt4 0.11 μB.", "The easiest direction is [403]. Spins along b cost 0.385 meV per magnetic atom more, and along [−0.02 0 1], the hardest, 1.040. The barrier between the first two is K = 0.76 MJ/m³, to within about 0.20 from the k-points and how they are summed.", "In meV per magnetic atom, the energy along b less that along [403] is made of +0.184 from spin–orbit coupling in second variation with smearing, +0.205 from removing the smearing and −0.004 from the dipolar fields between the atoms (without a sample's shape). Half the change in each element's spin–orbit energy is Nb +0.020, Ni +0.108, Pt −0.051. That splits what two elements cause together equally between them, and would add up to the first part if second order were exact. Here the shares add up to +0.078, which is far from it, so they are at best a rough guide to which element causes the anisotropy.", "Orbital moments are means over a site's atoms, projected on orthogonalised (Löwdin) atomic orbitals, in second variation, and positive where parallel to the atom's spin.", "The dipolar part is summed over the spin density of the run without spin–orbit coupling. It leaves out each atom's field on itself, taking an atom to be all the points that lie nearest to it.", "In its projected form, r²SCAN sees the spin density only along the direction that is being tested, so a tilt of the spins away from that direction has no exchange field.", "The finest k-mesh has 7,290 points. The directions' energies are summed on it by tetrahedra, which have no smearing but converge more slowly with the k-mesh. The density, the spin and orbital moments and the elements' shares have a Gaussian smearing of 0.1 eV. The PAW data and the cutoff, of 627 eV, are the defaults of the DFT code.", "The remaining notes are on the crystal's structure and ground state.", "The magnetic order is undecided, since the lowest states are too close to rank with confidence."]}, "run_times": {"this_property": ["r²SCAN single point (11 atoms, 270 k-points, spin-polarised): 45 s on 8 vCPUs (Intel Xeon).", "NumPy and SciPy, dipolar sum over the spin density: 5 s on 8 vCPUs (Intel Xeon).", "r²SCAN single point with force-theorem magnetic anisotropy, continued from the converged state, 2 runs (11 atoms, 270 k-points, spin-polarised): 6.6 min (2,160-point k-mesh for the non-self-consistent bands) and 15 min (7,290-point k-mesh for the non-self-consistent bands) on 8 vCPUs (Intel Xeon).", "Together these used 3.0 vCPU-hours."]}}